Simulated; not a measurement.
{"formula": "YPO4", "space_group": "I4_1/amd", "property": "the optical frequencies, with the atoms that move in each", "method": {"name": "lattice dynamics at Γ, starting from the crystal as relaxed in HSE06+D3", "program": "our DFT code", "run_in": "HSE06+D3", "as_run": ["Our DFT code calculated the vibrations at Γ by perturbation theory in HSE06+D3, for the relaxed crystal."], "in_general": "The harmonic frequencies at the zone centre of the primitive cell are calculated in the ground state's own method and magnetic order, for a metal or an insulator. They leave out the longitudinal shift, anharmonicity and the rest of the zone, so they can't show that a crystal is stable. Against 15 or more crystals' measurements, r²SCAN's and HSE06's highest frequency was typically 2 or 3% off, more if soft. Our DFT code gives the force constants, or VASP the forces on displaced atoms, from which our own scripts take them. The scripts impose the crystal's symmetry and the acoustic sum rule, and find the modes."}, "notes": ["Our DFT code calculated the vibrations at Γ by perturbation theory in HSE06+D3, for the relaxed crystal."], "structure": {"origin_choice": 2, "cell": {"a": 6.849, "c": 5.987}, "sites": [["Y", "4a", 0, 0.75, 0.125], ["P", "4b", 0, 0.25, 0.375], ["O", "16h", 0, 0.0749, 0.2153]], "relaxed_in": "HSE06+D3", "starting_structure": "a measured one from the Crystallography Open Database"}, "values": {"lowest_optical_vibration_at_Γ_in_cm⁻¹": 112, "highest_vibration_at_Γ_without_the_longitudinal_shift_in_cm⁻¹": 1090}, "notes_on_the_results": {"notes": ["Optical vibrations at Γ in cm⁻¹, each with the element that has the largest share of its kinetic energy: 112 (100% O), 156 (×2, 53% O), 186 (83% Y), 210 (×2, 58% Y), 227 (×2, 47% Y), 230 (100% O), 303 (×2, 68% O), 306 (49% Y), 317 (60% O), 329 (100% O), 342 (×2, 93% O), 421 (100% O), 488 (100% O), 521 (×2, 71% O), 561 (100% O), 584 (×2, 77% O), 639 (65% O), 662 (71% O), 1011 (100% O), 1019 (×2, 59% O), 1025 (100% O), 1051 (×2, 59% O), 1089 (60% O), 1090 (55% O). In a polar crystal these are the transverse frequencies.", "Each element's frequency in cm⁻¹, if one of its atoms moved in every primitive cell, all in step, with the other atoms held, as a root mean square over sites and directions: Y 212, P 754 and O 610. The root mean square of all the frequencies at Γ, with the three acoustic ones as zero, is 591 cm⁻¹."]}, "run_times": {"this_calculation": ["Our DFT code, HSE06+D3 DFPT Γ-point phonons with their ground state (12 atoms, 4×4×4 k-mesh): 2.3 min on 16 vCPUs (AMD EPYC)."]}}